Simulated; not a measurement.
{"material": "amorphous SiO₂/largely crystalline HfO₂ with an oxide layer of 75% Zr and 25% Lu", "family": "dipole layers between amorphous silica and largely crystalline hafnia", "design": {"dopant": "Zr", "codopant": "Lu", "share": 25}, "added_cations_1e14_per_cm2": {"Lu": 1.81, "Zr": 5.44}, "method": "Learned potentials made this structure. NEP89 quenched the two films, and PET-MAD relaxed them, and then, with every mass set to 25 u, melted the middle of the stack at 5000 K, held it at 3200 K for 4.5 ps, cooled it to 1400 K in 9 ps and then to 100 K, and relaxed it. r²SCAN at 500 eV (PAW, Γ point, dipole correction) then relaxed it for up to 12 steps, towards 0.12 eV/Å. Atoms tagged 0 stayed where the potentials put them, and those tagged 2 moved as one body. The undoped stacks' and crystalline oxides' values were calculated beforehand in the DFT code, with the same PAW files. A threshold shift is the vacuum step of a blank, which is the same stack with a layer of HfO₂, less this stack's.", "check_against_measurements": "This method missed its check: for six elements, differences between mean shifts were 0.32 V off, where 0.25 was allowed and predicting no change gives 0.44. That supports a large change's direction, and not its size. The other quantities are unchecked. No measured shift was compared for Lu. No measured shift was compared for Zr.", "limits": "There is no silicon channel, gate metal or fixed charge, and the layer was put at the interface by hand. The potentials have no explicit long-range electrostatics. PET-MAD's energies favour large dipoles more than r²SCAN's do, so it probably exaggerates differences between layers. The slab's free faces can set its gap. The melt's height is fixed by an assumed volume for each oxide, which the added thickness mostly repeats.", "note": "This is one small glass. Its step scatters from glass to glass by 0.6 to 1.2 V, depending on the layer, so only the mean of many is a prediction. A state's shares are as the DFT code divides it among the atoms, and another division would give other shares.", "zero_of_the_shifts": "The blank only adds HfO₂ to HfO₂, which should shift nothing, yet its vacuum step lies 0.26 ± 0.05 V from that of the stack with no layer, for an unknown cause. So the zero of these shifts is unsure by about that much, and those from the blank were mostly more negative than the measured ones. This layer's mean shift is negative from the blank and positive from the stack with no layer, so the calculation doesn't show which way it moves a threshold.", "threshold_shift_of_all_cells_V": {"mean": -0.093, "standard_error": 0.061, "cells": 127, "mean_from_the_stack_with_no_layer": 0.165}, "r2SCAN": {"vacuum_step_hafnia_less_silica_eV": -1.81, "slab_gap_eV": 4.053, "highest_filled_state_shares": {"O": 0.94, "Si": 0.01, "Hf": 0.03, "Zr": 0.01, "Lu": 0.0}, "lowest_empty_state_shares": {"O": 0.36, "Si": 0.0, "Hf": 0.12, "Zr": 0.49, "Lu": 0.02}, "threshold_shift_V": 0.12, "largest_force_left_eV_per_angstrom": 0.05, "dopants": {"Lu": {"effective_coordination_number": 5.87, "oxygen_bond_angstrom": 2.244, "share_of_its_oxygens_on_Si": 0.0, "share_of_its_oxygens_on_Hf": 0.92}, "Zr": {"effective_coordination_number": 5.23, "oxygen_bond_angstrom": 2.086, "share_of_its_oxygens_on_Si": 0.23, "share_of_its_oxygens_on_Hf": 0.69}}, "Si_O_Si_bridges": 44, "oxygens_on_one_Si": 8, "O_O_bonds": 0}, "structure_from_the_learned_potentials": {"cell_angstrom": [10.5, 10.5, 29.0], "elements": "O O O O O O O O O Si O O Si Si O Si Si Si O O O O O O O Si O O O O O Si O O O O O O O O O O Si Si Si O Si O O O Si O O O Si Si O O Si Si Si O Si O Si Si O O Si O Si Si O Hf O O O O O O O Hf Hf O O O Hf Hf O Hf O O O Hf Hf O Hf O O O Hf O O O O O O Hf O O O O Hf O O Hf O Hf Hf O O O O Hf O Hf O O O O O Hf O Hf Hf O Hf Hf O Hf O Hf O O Zr O O O O O O O O Zr O O Zr O Lu Zr Zr O Lu O Zr O O", "tags": "10010001001010111010110111011000110111100011001000000010111011111011000022212112122111212112221111111212121121222111112212211211122222122122212211111111111111111111111", "positions_angstrom": [[2.068, 2.377, 10.503], [7.977, 2.748, 6.863], [0.426, 9.484, 7.446], [1.479, 8.038, 10.562], [2.584, 2.646, 5.736], [4.185, 0.449, 6.197], [9.515, 9.741, 5.259], [1.686, 5.554, 9.909], [2.039, 4.202, 7.762], [7.746, 1.691, 8.059], [0.073, 9.645, 12.142], [6.371, 1.012, 7.602], [2.447, 1.119, 9.509], [0.568, 9.525, 5.819], [6.319, 1.456, 15.172], [5.291, 5.059, 9.721], [1.668, 6.559, 11.161], [9.56, 9.828, 8.233], [6.323, 10.266, 10.281], [1.297, 8.131, 5.322], [8.662, 6.18, 10.052], [3.966, 0.573, 9.709], [8.597, 4.931, 5.622], [8.703, 7.955, 11.972], [7.569, 2.016, 9.655], [2.16, 2.435, 12.182], [0.085, 3.268, 6.234], [8.37, 5.283, 12.443], [5.577, 6.293, 10.74], [8.351, 9.051, 7.478], [9.152, 0.88, 8.063], [5.559, 10.349, 6.855], [3.746, 2.105, 12.367], [0.233, 6.23, 11.878], [2.138, 6.81, 7.497], [1.475, 10.466, 10.076], [9.45, 9.321, 9.77], [5.279, 3.854, 13.467], [1.855, 3.852, 12.951], [9.245, 4.48, 8.206], [2.243, 1.184, 7.888], [7.773, 6.522, 7.573], [9.14, 6.402, 11.558], [4.61, 7.297, 11.605], [9.147, 3.828, 6.697], [1.614, 5.299, 5.439], [5.071, 2.978, 12.103], [8.038, 7.598, 5.236], [1.598, 0.23, 5.486], [6.657, 4.666, 8.833], [1.607, 3.85, 6.244], [4.051, 5.562, 8.756], [10.165, 6.702, 6.602], [6.602, 9.758, 5.715], [7.11, 1.039, 10.884], [1.216, 6.734, 6.162], [2.519, 9.583, 12.546], [1.656, 9.248, 20.116], [4.931, 9.764, 9.647], [2.69, 1.112, 6.319], [8.459, 5.097, 14.061], [3.134, 6.579, 11.897], [9.167, 9.428, 11.357], [4.381, 8.56, 10.579], [1.507, 9.45, 11.319], [8.066, 5.465, 8.753], [4.92, 3.811, 10.7], [8.299, 0.248, 11.692], [8.619, 6.443, 6.2], [5.19, 9.317, 8.087], [2.451, 5.576, 8.51], [8.099, 9.102, 5.866], [5.559, 3.995, 21.946], [4.089, 7.496, 23.334], [2.793, 2.249, 23.709], [6.925, 2.205, 20.072], [5.236, 9.245, 23.759], [9.639, 6.142, 19.417], [4.112, 2.136, 19.875], [8.088, 3.997, 21.757], [10.07, 7.56, 16.686], [6.675, 5.745, 22.237], [1.424, 2.248, 22.234], [1.623, 2.216, 20.12], [6.881, 3.865, 17.873], [4.592, 4.423, 18.868], [1.426, 9.247, 22.232], [2.906, 3.827, 19.724], [10.487, 2.245, 23.76], [2.846, 0.47, 19.61], [9.488, 2.166, 19.578], [2.794, 9.25, 23.706], [2.792, 5.752, 23.708], [4.089, 0.495, 23.337], [5.901, 5.762, 18.108], [6.962, 5.818, 19.973], [5.562, 2.37, 18.528], [6.839, 0.542, 18.038], [5.398, 7.627, 12.983], [7.869, 3.761, 14.687], [8.316, 0.542, 19.486], [2.839, 7.497, 21.749], [4.146, 9.315, 19.847], [5.234, 5.745, 23.759], [7.048, 7.597, 17.991], [8.043, 5.748, 23.713], [7.638, 8.892, 14.84], [1.462, 10.258, 14.135], [0.309, 3.998, 21.947], [9.393, 9.224, 19.132], [0.31, 7.498, 21.946], [10.487, 9.247, 23.759], [9.34, 7.497, 23.339], [4.283, 0.44, 17.983], [9.759, 4.149, 17.803], [8.275, 7.577, 19.623], [3.962, 7.52, 15.289], [5.588, 9.18, 18.421], [4.088, 3.995, 23.337], [8.089, 0.497, 21.755], [1.733, 3.883, 18.137], [8.045, 2.249, 23.714], [8.09, 7.496, 21.755], [4.569, 0.691, 15.951], [1.758, 7.51, 17.943], [6.676, 2.247, 22.239], [4.527, 7.274, 18.463], [3.102, 0.685, 14.759], [9.371, 0.716, 17.492], [2.838, 0.498, 21.751], [5.561, 0.497, 21.947], [9.341, 0.496, 23.338], [0.31, 0.497, 21.943], [1.424, 5.749, 22.233], [2.14, 7.481, 15.804], [5.235, 2.246, 23.764], [6.677, 9.247, 22.236], [0.304, 2.348, 17.972], [5.563, 7.496, 21.946], [9.339, 3.996, 23.341], [8.044, 9.25, 23.712], [2.872, 7.683, 19.639], [2.836, 3.997, 21.753], [10.486, 5.747, 23.762], [5.937, 7.589, 14.907], [1.858, 9.452, 16.151], [1.424, 0.588, 18.144], [4.676, 2.668, 16.632], [1.621, 5.496, 16.062], [0.939, 7.992, 14.239], [6.324, 1.952, 11.942], [5.609, 9.393, 16.279], [6.92, 9.278, 20.059], [0.607, 5.65, 18.072], [9.954, 9.93, 15.334], [10.01, 5.272, 14.478], [0.215, 9.588, 17.373], [0.607, 2.524, 15.928], [7.816, 0.184, 15.93], [5.971, 3.642, 15.299], [9.459, 7.884, 14.84], [7.812, 6.473, 14.648], [8.376, 4.042, 19.513], [1.174, 1.433, 12.992], [1.04, 4.027, 14.793], [5.762, 5.619, 16.054], [1.93, 5.757, 19.974]]}, "structure_after_r2SCAN": {"cell_angstrom": [10.5, 10.5, 29.0], "elements": "O O O O O O O O O Si O O Si Si O Si Si Si O O O O O O O Si O O O O O Si O O O O O O O O O O Si Si Si O Si O O O Si O O O Si Si O O Si Si Si O Si O Si Si O O Si O Si Si O Hf O O O O O O O Hf Hf O O O Hf Hf O Hf O O O Hf Hf O Hf O O O Hf O O O O O O Hf O O O O Hf O O Hf O Hf Hf O O O O Hf O Hf O O O O O Hf O Hf Hf O Hf Hf O Hf O Hf O O Zr O O O O O O O O Zr O O Zr O Lu Zr Zr O Lu O Zr O O", "tags": "10010001001010111010110111011000110111100011001000000010111011111011000022212112122111212112221111111212121121222111112212211211122222122122212211111111111111111111111", "positions_angstrom": [[2.111, 2.488, 10.382], [7.977, 2.748, 6.863], [0.426, 9.484, 7.446], [1.507, 8.106, 10.54], [2.584, 2.646, 5.736], [4.185, 0.449, 6.197], [9.515, 9.741, 5.259], [1.694, 5.599, 9.907], [2.039, 4.202, 7.762], [7.746, 1.691, 8.059], [0.091, 9.757, 12.089], [6.371, 1.012, 7.602], [2.469, 1.171, 9.483], [0.568, 9.525, 5.819], [6.324, 1.724, 14.934], [5.295, 5.074, 9.686], [1.698, 6.625, 11.138], [9.56, 9.828, 8.233], [6.325, 10.274, 10.273], [1.297, 8.131, 5.322], [8.681, 6.254, 10.002], [3.98, 0.614, 9.702], [8.597, 4.931, 5.622], [8.758, 8.017, 11.972], [7.564, 2.031, 9.648], [2.16, 2.606, 12.042], [0.085, 3.268, 6.234], [8.387, 5.351, 12.365], [5.59, 6.306, 10.697], [8.351, 9.051, 7.478], [9.152, 0.88, 8.063], [5.559, 10.349, 6.855], [3.722, 2.241, 12.323], [0.254, 6.31, 11.833], [2.138, 6.81, 7.497], [1.456, 10.553, 10.036], [9.453, 9.326, 9.764], [5.34, 4.029, 13.301], [1.873, 4.067, 12.733], [9.245, 4.48, 8.206], [2.243, 1.184, 7.888], [7.773, 6.522, 7.573], [9.171, 6.469, 11.499], [4.636, 7.344, 11.521], [9.147, 3.828, 6.697], [1.614, 5.299, 5.439], [5.078, 3.047, 12.032], [8.038, 7.598, 5.236], [1.598, 0.23, 5.486], [6.657, 4.666, 8.833], [1.607, 3.85, 6.244], [4.051, 5.562, 8.756], [10.165, 6.702, 6.602], [6.602, 9.758, 5.715], [7.093, 1.061, 10.87], [1.216, 6.734, 6.162], [2.549, 9.758, 12.462], [1.636, 9.54, 19.77], [4.929, 9.8, 9.625], [2.69, 1.112, 6.319], [8.499, 5.277, 13.984], [3.164, 6.653, 11.876], [9.179, 9.492, 11.337], [4.346, 8.581, 10.499], [1.526, 9.531, 11.264], [8.066, 5.465, 8.753], [4.915, 3.803, 10.605], [8.289, 0.29, 11.685], [8.619, 6.443, 6.2], [5.19, 9.317, 8.087], [2.451, 5.576, 8.51], [8.099, 9.102, 5.866], [5.545, 4.294, 21.612], [4.075, 7.795, 22.999], [2.779, 2.548, 23.374], [6.914, 2.504, 19.761], [5.222, 9.544, 23.425], [9.602, 6.399, 19.139], [4.083, 2.435, 19.575], [8.074, 4.296, 21.422], [10.027, 7.771, 16.517], [6.661, 6.044, 21.903], [1.41, 2.548, 21.899], [1.6, 2.514, 19.784], [6.849, 4.137, 17.543], [4.578, 4.708, 18.572], [1.412, 9.546, 21.897], [2.877, 4.128, 19.394], [10.473, 2.544, 23.426], [2.844, 0.762, 19.286], [9.466, 2.46, 19.281], [2.78, 9.549, 23.372], [2.778, 6.051, 23.373], [4.075, 0.795, 23.002], [5.868, 6.051, 17.824], [6.936, 6.112, 19.661], [5.543, 2.645, 18.252], [6.838, 0.832, 17.743], [5.496, 7.766, 12.816], [7.943, 3.945, 14.637], [8.316, 0.831, 19.175], [2.825, 7.796, 21.415], [4.13, 9.602, 19.542], [5.22, 6.044, 23.424], [7.034, 7.877, 17.667], [8.029, 6.048, 23.378], [7.695, 9.122, 14.604], [1.434, 10.504, 13.983], [0.295, 4.297, 21.613], [9.39, 9.505, 18.879], [0.296, 7.797, 21.612], [10.473, 9.546, 23.425], [9.326, 7.796, 23.005], [4.294, 0.72, 17.707], [9.742, 4.426, 17.492], [8.265, 7.859, 19.296], [4.016, 7.824, 15.031], [5.58, 9.464, 18.126], [4.074, 4.294, 23.003], [8.075, 0.796, 21.42], [1.71, 4.169, 17.813], [8.031, 2.548, 23.379], [8.076, 7.795, 21.42], [4.575, 0.955, 15.684], [1.756, 7.764, 17.662], [6.662, 2.547, 21.904], [4.511, 7.562, 18.164], [3.039, 0.987, 14.605], [9.378, 0.967, 17.231], [2.824, 0.797, 21.416], [5.547, 0.797, 21.612], [9.327, 0.795, 23.003], [0.296, 0.796, 21.608], [1.41, 6.048, 21.899], [2.214, 7.713, 15.556], [5.221, 2.545, 23.429], [6.663, 9.546, 21.902], [0.3, 2.621, 17.695], [5.549, 7.795, 21.611], [9.325, 4.296, 23.006], [8.03, 9.549, 23.377], [2.861, 7.97, 19.329], [2.822, 4.297, 21.418], [10.472, 6.047, 23.427], [5.991, 7.831, 14.724], [1.888, 9.667, 15.947], [1.43, 0.88, 17.832], [4.644, 2.926, 16.37], [1.699, 5.747, 15.81], [0.959, 8.161, 14.056], [6.286, 1.963, 11.917], [5.638, 9.679, 16.007], [6.908, 9.56, 19.74], [0.566, 5.943, 17.771], [9.998, 10.135, 15.126], [10.043, 5.535, 14.371], [0.237, 9.824, 17.143], [0.59, 2.755, 15.653], [7.837, 0.446, 15.652], [6.013, 3.887, 15.149], [9.484, 8.068, 14.637], [7.843, 6.668, 14.512], [8.36, 4.337, 19.178], [1.123, 1.641, 12.818], [1.086, 4.267, 14.581], [5.731, 5.895, 15.799], [1.897, 6.044, 19.663]]}, "run_times": ["melt and quench of 2 cells with the learned potential PET-MAD, 64 runs (167 atoms): 2,313 to 8,141 s each on 4 vCPUs (AMD EPYC, Intel Xeon).", "r²SCAN relaxation, 128 runs (167 atoms): 123 to 738 s each on 16 vCPUs (AMD EPYC, Intel Xeon).", "HSE06 single point, 4 runs (167 atoms): 659 to 696 s each on 16 vCPUs (AMD EPYC)."]}